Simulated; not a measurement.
{"formula": "RbPdInCl6", "space_group": "P312", "property": "effective masses", "method": {"name": "r²SCAN+rVV10 without spin–orbit coupling or phonons, as the bare bands' conductivity masses, averaged over each edge's carriers at 300 K", "program": "The DFT code and BoltzTraP2 26.3.1"}, "notes": ["A carrier's mass is the harmonic mean over directions.", "The distance to the next band is the least at one k-point, among the states within 0.1 eV of the edge.", "The masses are averaged over magnetic domains.", "Spin–orbit coupling on its heavy atoms can change the masses markedly.", "The moments are held in their order, which a real crystal may have lost at 300 K. Another order, even of nearly the same energy, can halve or double a heavy mass.", "Values are capped at 50 mₑ. A heavier mass is only rough, and the interpolation's noise can make it far too light.", "The remaining notes are on the crystal's structure and ground state.", "Without a U, the gap in r²SCAN+rVV10 of a compound with moments on an open d shell can be several times too narrow.", "r²SCAN+rVV10 can choose the wrong magnetic order, or give one to a crystal that really has none."], "caution": "Some of these results are doubtful; see the notes after them.", "structure": {"cell": {"a": 6.497, "c": 7.281}, "sites": [["Rb", "1a", 0, 0, 0], ["Pd", "1d", "1/3", "2/3", 0.5], ["In", "1f", "2/3", "1/3", 0.5], ["Cl", "6l", 0.001, 0.3644, 0.6975]], "relaxed_in": "r²SCAN+rVV10", "starting_structure": "a calculated one from the Alexandria database"}, "values": {"electron_mass_mₑ": 32, "electron_masses_by_direction_mₑ": {"in the ab plane": 34, "along c": 29}, "electron_density_of_states_mass_mₑ": 15, "effective_density_of_conduction_states_at_300_K_per_cm3": 1.4e+21, "distance_to_the_next_conduction_band_of_its_spin_eV": 0.0, "hole_mass_mₑ": 31, "hole_masses_by_direction_mₑ": {"in the ab plane": 24, "along c": "over 50"}, "hole_density_of_states_mass_mₑ": 18, "effective_density_of_valence_states_at_300_K_per_cm3": 2e+21, "distance_to_the_next_valence_band_of_its_spin_eV": 0.0}, "ground_state": {"method": "r²SCAN+rVV10", "program": "dft", "energy_above_hull_meV_per_atom": 49, "magnetic_order": "antiferromagnetic", "kind_of_order_is_decided_in_this_method": false}, "notes_on_the_results": {"notes": ["Holes: 24.1 mₑ in the ab plane and 71 along c, with a harmonic mean of 30.9. Their density-of-states mass, with all bands and valleys, is 18.5 mₑ. At the edge's own wavevector, the next band of its spin lies 0.06 eV lower. Among the states within 0.1 eV of the edge, that vertical distance falls to zero.", "The gap of these bands, 1.55 eV, is well under HSE06's, 2.76, so their edges may be other states than the real ones, or have other shapes.", "The magnetic cell is twice as large as the crystal's primitive cell. That folds the bands, so the next band can be the same one, brought from another wavevector.", "The remaining notes are on the crystal's structure and ground state.", "The magnetic order is undecided, since the lowest states are too close to rank with confidence.", "The gap depends on the order: in r²SCAN+rVV10 and on the same k-points, another state, with a net moment of 2.0 μB per formula unit, has a gap that is 0.10 eV narrower."], "on_the_method": {"known_error": "We have no test on magnets or on bands as narrow as its electrons' and holes', whose masses depend strongly on the functional, and whose real carriers often hop as small polarons."}}, "run_times": {"this_property": ["r²SCAN+rVV10 single point with band energies, 6 runs (18 atoms, 90 k-points, spin-polarised): from 13 s (bands at 1 k-point) to 3.3 min (bands at 320 k-points) on 16 vCPUs, summing to 7.0 min.", "BoltzTraP2, band interpolation and Boltzmann transport (18 atoms, 8 bands, 141 irreducible k-points): 5 s on 4 vCPUs (AMD EPYC).", "Together these used 1.9 vCPU-hours."]}}